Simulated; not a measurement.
{"property": "XPS core-level shifts at a defect", "host": "silicon", "formula": "Si", "space_group": "Fd-3m", "defect": "Sn on a site of Si next to an interstitial Na", "symbol": "Sn_Si–Na_i(+1)", "charge": 1, "series": ["Core-level shifts of Sn in silicon", "Core-level shifts of Na in silicon", "Core-level shifts of the host's atoms around a guest on a site of Si next to an interstitial Na in silicon"], "method": "Every value is calculated by DFT, and not measured, in the plane-wave PAW program VASP 6.6.1. The cell has 216 sites, on a lattice from r²SCAN in our DFT code, with one mean-value k-point, a cutoff of 320 eV, a finer grid for the density than usual and the PAW files Na_pv, Si_GW and Sn_d. The start is the lowest state of this charge in an earlier search of many sites, shapes and spins, in r²SCAN and HSE06. Its relaxation is in the meta-GGA r²SCAN, as a closed shell. That state's bonds, charges and core levels are used to choose at most three atoms, within 5.5 Å of the defect. On that structure, r²SCAN, the screened hybrid HSE06 and the GGA PBEsol give each one's binding energy as the difference of two total energies (ΔSCF), without and with a whole core hole. Its electron leaves the cell, the valence electrons relax, and the atoms and the other core electrons are held. The hole has no spin, and there is no spin–orbit coupling. Such an energy holds a constant of the PAW file, so only its shift is given, from a reference in the same supercell. Our own code aligns each cell with the perfect one by its far atoms' core levels, and takes out the potential of a charged defect's images, as Kumagai and Oba's point charges (Phys. Rev. B 89, 195205) in the crystal's calculated static permittivity. The warm-ups start from neutral atoms' density, which in a charged cell draws a harmless warning from VASP's mixer (BRMIX).", "definitions": "A positive shift is to a higher binding energy. It's that between two peaks of one sample, with one Fermi level, in the limit of few defects. A defect that moves the Fermi level also moves all the peaks together, which isn't counted. A charged defect's own potential is counted, with no screening by free carriers or by a nearby defect of the other sign. The initial-state part is from the Kohn–Sham core level in the ground state, and the screening part is the rest, which is negative where the electrons screen the hole better than at the reference. The final state is the one that an SCF with a closed shell reached, and there are no satellites, widths or intensities. Few atoms lie beside a dilute defect, so a shift doesn't show that its peak could be seen. A small v is a vacancy.", "lab_check": "This method missed its lab check, whose mark was a mean miss of 25%. On 36 shifts of a host's atom with one or two known bonds changed, r²SCAN's mean miss was 0.63 eV, or 56% of the measured shifts' mean size (59% in HSE06 and 52% in PBEsol). Of the 34 that were measured at 0.3 eV or more, it gave 33 the right sign and 1 almost no shift, but it gave the smaller shift of Si–H in silicon the wrong sign. All are lines of O, C, Si, Ge or As, so no metal's line was checked, and none was measured at a lone defect in a bulk crystal. They are of the same bond at a surface, at an interface or in a film, where its strain, screening and charge differ. Our shift was too large in 13 of the 14 where our defect was charged (mostly O–H), and too small in 15 of the 22 where it was neutral. On 6 shifts between two forms of a guest, mostly in heavily doped or implanted samples, r²SCAN's mean miss was 2.55 eV (89%), with every sign right. Most of that miss is from two shifts in SiO₂ between forms of opposite charge, which it made about 2.5 times too large.", "known_error": "In our tests in r²SCAN, a cell about twice as large moved 35 shifts at 16 charged defects by a mean 0.02 eV (1.5% of their mean size) and at most 0.08, and 12 shifts at 6 neutral ones by a mean 0.04 eV (6%) and at most 0.15, at a deep defect in silicon. A cutoff of 600 eV with harder PAW files for the light elements moved 20 shifts by a mean 0.01 eV (0.7%). Like atoms' core levels in the perfect cells differ by up to 0.04 eV, and mostly by under 0.01, so a shift of under 0.1 eV means little. Searching 61 defects again, with three times the random moves, found a lower state at 7 of their 183 stable charges (4%).", "notes": ["With one k-point, atoms that should be alike beside a deep defect in silicon can differ in their places and shifts, and the most shifted of them is the one given. ", "In our tests on a few gas molecules, the frozen core of this PAW file for Si made Si 2p shifts about 10% larger than all-electron ΔSCF's in PySCF with bonds to F or Cl, and about 20% with bonds to O."], "lines": [{"line": "Sn 3d", "atom": "Sn1", "which": "the defect's own Sn", "neighbours_in_r²SCAN": "4 Si at 2.52 to 2.62 Å and 1 Na at 2.83 Å", "against": "the line of Sn_Si(0) in the same crystal", "shift_eV": {"r²SCAN": 0.39, "HSE06": 0.4, "PBEsol": 0.37}, "agreement_between_methods": "The three methods agree on the sign. They span 0.03 eV, or 8% of their mean size.", "parts_in_r²SCAN_eV": {"initial_state": 0.41, "screening": -0.02}, "alignment_and_images_included_in_r²SCAN_eV": 0.24, "reference_sites_in_r²SCAN": [{"neighbours": "4 Si at 2.53 Å"}]}, {"line": "Na 1s", "atom": "Na2", "which": "the defect's own Na", "neighbours_in_r²SCAN": "9 Si at 2.51 to 2.80 Å and 1 Sn at 2.83 Å", "against": "the line of Na_i(+1) in the same crystal", "shift_eV": {"r²SCAN": 0.02, "HSE06": 0.01, "PBEsol": 0.01}, "agreement_between_methods": "The three methods agree that it's within 0.1 eV of zero. They span 0.01 eV.", "parts_in_r²SCAN_eV": {"initial_state": 0.01, "screening": 0.01}, "alignment_and_images_included_in_r²SCAN_eV": 0.03, "reference_sites_in_r²SCAN": [{"neighbours": "10 Si at 2.50 to 2.78 Å"}]}, {"line": "Si 2p", "atom": "Si8", "which": "the Si whose bonds the defect changes most, or one of several such, which is on or near a site of its own, 2.5 Å from the nearest part of the defect", "neighbours_in_r²SCAN": "3 Si at 2.31 to 2.42 Å, 1 Na at 2.54 Å and 1 Sn at 2.62 Å", "against": "the line of Si in the perfect crystal", "shift_eV": {"r²SCAN": 0.33, "HSE06": 0.35, "PBEsol": 0.32}, "agreement_between_methods": "The three methods agree on the sign. They span 0.03 eV, or 9% of their mean size.", "parts_in_r²SCAN_eV": {"initial_state": 0.43, "screening": -0.1}, "alignment_and_images_included_in_r²SCAN_eV": 0.27, "reference_sites_in_r²SCAN": [{"neighbours": "4 Si at 2.36 Å"}]}], "structure_in_r²SCAN": {"shape": "One Sn lies on a 4-fold site of Si, with 4 Si at 2.52 to 2.62 Å and 1 Na at 2.83 Å. One Na lies between the sites, with 9 Si at 2.51 to 2.80 Å and 1 Sn at 2.83 Å. Those two atoms are 2.83 Å apart.", "largest_force_eV_per_Å": 0.01, "triplet_above_the_closed_shell_at_this_structure_and_k_point_eV": 1.07, "nearest_and_most_shifted_atoms": {"columns": "atom, x, y and z (Å from the defect's middle), and initial-state shift (eV; Na 1s, Si 2p and Sn 3d) from its own site in the perfect crystal, or for one of the defect's own atoms from its reference", "rows": ["Sn1 0.001 1.417 -0.001 +0.41", "Na2 -0.001 -1.417 0.001 +0.01", "Si3 1.444 -2.876 -1.443 +0.57", "Si4 -1.445 -2.879 1.447 +0.57", "Si5 -1.486 2.798 1.487 +0.17", "Si6 1.489 2.801 -1.488 +0.18", "Si7 -1.524 -0.079 -1.523 +0.43", "Si8 1.524 -0.078 1.525 +0.43", "Si9 0.000 -4.205 0.002 +0.44", "Si10 -2.799 -1.453 0.001 +0.42", "Si11 0.000 -1.453 2.800 +0.42", "Si12 -0.001 -1.452 -2.798 +0.43", "Si13 2.799 -1.452 0.002 +0.43", "Si14 0.002 4.074 -2.763 +0.21", "Si15 2.765 4.074 -0.001 +0.21", "Si16 -2.764 4.074 0.003 +0.21"]}, "references": {"Na_i(+1)": "One Na lies between the sites, with 10 Si at 2.50 to 2.78 Å.", "Sn_Si(0)": "One Sn lies on a 4-fold site of Si, with 4 Si at 2.53 Å."}, "primitive_cell_Å": ["0.0000 2.7221 -2.7221", "-2.7221 -2.7221 0.0000", "0.0000 2.7221 2.7221"], "supercell_matrix": [[-3, -6, -3], [-3, 0, 3], [-3, 0, -3]], "nearest_image_Å": 16.3}, "run_times": ["r²SCAN relaxation in VASP, with core levels and a triplet's single point, 3 runs (216 to 217 atoms): 548 to 602 s each on 16 vCPUs (AMD EPYC, Intel Xeon).", "r²SCAN relaxation of the perfect cell in VASP, with core levels (216 atoms): 389 s on 16 vCPUs (AMD EPYC).", "r²SCAN single point in VASP, and its Bader charges in critic2 (216 atoms): 1,097 s on 16 vCPUs (AMD EPYC).", "r²SCAN single points without a core hole and with each, in VASP, from a semilocal warm-up, 4 runs (216 to 217 atoms): 454 to 1,626 s each on 16 vCPUs (AMD EPYC).", "HSE06 single point without a core hole, in VASP, from a semilocal warm-up, 4 runs (216 to 217 atoms): 643 to 1,263 s each on 16 vCPUs (AMD EPYC, Intel Xeon).", "HSE06 single point with a core hole, in VASP, from a semilocal warm-up, 6 runs (216 to 217 atoms): 1,103 to 1,526 s each on 16 vCPUs (AMD EPYC).", "PBEsol single points without a core hole and with each, in VASP, from a semilocal warm-up, 4 runs (216 to 217 atoms): 262 to 772 s each on 16 vCPUs (AMD EPYC).", "PBEsol single point without a core hole, in VASP, from a semilocal warm-up (216 atoms): 176 s on 16 vCPUs (AMD EPYC)."]}